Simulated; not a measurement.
{"formula": "BaCaZnTe3", "space_group": "Cmcm", "property": "effective masses", "method": {"name": "r²SCAN+rVV10 without spin–orbit coupling or phonons, as the bare bands' conductivity masses, averaged over each edge's carriers at 300 K", "program": "The DFT code and BoltzTraP2 26.3.1", "known_error": "In our tests against HSE06 with spin–orbit coupling, r²SCAN's mean masses were 8% off for the electrons of 12 semiconductors and 13% off for the holes of nine, which were mostly too light."}, "notes": ["A carrier's mass is the harmonic mean over directions.", "The distance to the next band is the least at one k-point, among the states within 0.1 eV of the edge.", "Spin–orbit coupling on its heavy atoms can change the masses markedly.", "Coordinates of k are in the reciprocal axes of the conventional cell.", "The remaining notes are on the crystal's structure and ground state.", "The gap in r²SCAN+rVV10 is typically 20 to 30% too narrow, by our tests.", "With spin–orbit coupling a gap in r²SCAN+rVV10 is usually too narrow, so it needn't be nearer the real one than the gap without."], "values": {"electron_mass_mₑ": 0.38, "electron_masses_by_direction_mₑ": {"along a": 0.2, "along b": 0.66, "along c": 0.76}, "electron_density_of_states_mass_mₑ": 0.45, "effective_density_of_conduction_states_at_300_K_per_cm3": 7.6e+18, "conduction_bottom_at": "zone-boundary point k = (0, 1, 0)", "distance_to_the_next_conduction_band_eV": 0.26, "hole_mass_mₑ": 0.59, "hole_masses_by_direction_mₑ": {"along a": 0.35, "along b": 0.79, "along c": 1.1}, "hole_density_of_states_mass_mₑ": 0.7, "effective_density_of_valence_states_at_300_K_per_cm3": 1.5e+19, "valence_top_at": "Γ", "distance_to_the_next_valence_band_eV": 0.0}, "structure": {"cell": {"a": 4.499, "b": 14.931, "c": 11.73}, "sites": [["Ba", "4c", 0, 0.2498, 0.25], ["Ca", "4a", 0, 0, 0], ["Zn", "4c", 0, 0.5374, 0.25], ["Te", "4c", 0, 0.9302, 0.25], ["Te", "8f", 0, 0.36, 0.5671]], "relaxed_in": "r²SCAN+rVV10", "starting_structure": "a calculated one from the Open Quantum Materials Database"}, "ground_state": {"method": "r²SCAN+rVV10", "program": "dft", "energy_above_hull_meV_per_atom": 18, "magnetic_order": "none"}, "run_times": {"this_property": ["r²SCAN+rVV10 single point with band energies, 6 runs (12 atoms, 24 k-points): from 10 s (bands at 34 k-points) to 27 s (bands at 320 k-points) on 16 vCPUs (AMD EPYC), summing to 2.0 min.", "BoltzTraP2, band interpolation and Boltzmann transport (12 atoms, 6 bands, 601 irreducible k-points): 10 s on 4 vCPUs (AMD EPYC).", "Together these used 32 vCPU-minutes."]}}